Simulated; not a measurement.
{"fragment": "CCCH2O", "formula": "C3H2O", "face": "Cu(111)", "about": "Part of a network of reactions for the thermal atomic layer deposition of Cu on itself. The slab was cut from the crystal at rev-vdW-DF2's lattice (a = 3.608 Å), and is 6.2 Å thick, with its lowest 50% of atoms held. In rev-vdW-DF2's tests of this slab with Cl, CO and an adatom, a finer k-mesh than the energies' moved an energy of adsorption by up to 0.02 eV (1.4%), a wider cell (where the site was the same) by 0.03 eV (2.2%), and more held layers by 0.04 eV (3.0%), where the percentages are of those energies' mean size.", "method": "Plane-wave PAW DFT. rev-vdW-DF2 made the structures and vibrations, from starts that learned potentials proposed, and r²SCAN+rVV10, optB88-vdW and RPBE are single points on those structures. optB88-vdW is close kin to rev-vdW-DF2, so their agreement shows little, and RPBE has no dispersion, so it binds large fragments too weakly. A star marks what is adsorbed. Each fragment is alone in its cell on a clean face, where a film that grows is crowded and rough. Energies are electronic, with no zero-point energy unless they say so. The slab is Cu64, with its lowest 32 atoms held, in a cell of 0.90 nm² by 22.5 Å, with a dipole correction. Its k-mesh is 2×2 shifted for structures and 4×4 shifted for energies, which are extrapolated from a Gaussian smearing of 0.2 eV. Each energy had a search for lower electronic states. rev-vdW-DF2's also tested for a magnet, and the other methods have spin only where it found one. Free molecules and solids were relaxed in rev-vdW-DF2 too, in cells and meshes of their own, and each method has one cutoff for them and the slab. Atoms count as bonded within 1.22 times the sum of their covalent radii plus 0.1 Å, and hollows of different stacking aren't told apart. Wavenumbers are with the slab held still, so by the reduced mass the stretch of a bond to one of its atoms is too low, by up to about half where that atom is much the lighter.", "search": "The learned potential PET-MAD relaxed 112 starts, which were made by docking it at random sites. It then tried 64 changes to the lowest. Another learned potential relaxed 144 more starts. DFT relaxed 4 of the proposed structures.", "known_errors": ["Against 9 binding energies of H, O and small molecules on Ru, Rh and Ir, derived from measurements, the mean absolute error was 0.33 eV (29% of the mean size) in rev-vdW-DF2, 0.49 (43%) in r²SCAN+rVV10, 0.33 (29%) in optB88-vdW and 0.29 (25%) in RPBE. In rev-vdW-DF2, all of them were too strong. RPBE's error is mostly that of NH₃ and two alkanes, which it binds too weakly or not at all. In rev-vdW-DF2, 7 differences between them of over 0.2 eV (0.61 on average) were 25% off, and 100% had the right sign. So rev-vdW-DF2 missed our pass mark (0.2 eV and 25%, with differences under 50% off and 85% right in sign). Trends between faces are barely tested. No measured case had a halogen, a precursor or a large ligand, or was on Mo or a compound.", "A random 75 early fragments were searched again, about three times as hard and from another seed. In rev-vdW-DF2 that found a state over 0.1 eV lower (3% of a mean formation energy) in 6 of them, by at most 0.8 eV. The larger ones among them had had about 50 to 65 starts on PET-MAD, where later ones have 112."], "first_starts_that_became_something_else_on_PET-MAD": {"CCCHO* + H*": 5, "cyclo[C(C)CH2O]*": 2, "cyclo[CCCH2O]*": 1}, "formation_energy_eV": {"reaction": "3 CH4(g) + H2O(g) → CCCH2O* + 6 H2(g)", "rev-vdW-DF2": 5.5, "r²SCAN+rVV10": 5.6, "optB88-vdW": 5.4, "RPBE": 6.82, "range": "1.42 eV, 24% of their mean size (0.20 eV without RPBE)", "signs": "agree"}, "in_rev-vdW-DF2": {"bonded": "C to 3 Cu; C to 1 Cu; O to 2 Cu", "bonds_to_the_slab_Å": {"C1–Cu(s)": [1.92, 2.12, 2.13], "C2–Cu(s)": [2.23], "O6–Cu(s)": [2.01, 2.03]}, "own_bonds_Å": {"C1–C2": 1.26, "C2–C3": 1.46, "C3–H4": 1.11, "C3–H5": 1.11, "C3–O6": 1.43}, "bader_charge_e": -1.03, "bader_charges_e": {"C1": -0.29, "C2": -0.39, "C3": 0.57, "H4": 0.05, "H5": 0.05, "O6": -1.03}, "work_function_eV": {"clean": 5.02, "with_it": 4.58}, "d_band_centre_of_the_bonded_atoms_when_clean_eV": -2.44, "largest_move_of_a_slab_atom_Å": 0.13, "wavenumbers_cm-1": "105 152 203 226 259 282 301 362 559 896 926 952 1172 1277 1406 1908 2895 2922", "poses_and_their_eV_above_it_on_the_structures_mesh": [["C to 3 Cu; C to 1 Cu; O to 2 Cu", 0.0], ["C to 3 Cu; C to 1 Cu; O to 2 Cu", 0.03], ["C to 3 Cu; C to 1 Cu; O to 2 Cu", 0.17]], "structure_Å": "C1 0.00 0.00 1.41; C2 0.69 -0.88 2.00; C3 1.56 -1.88 2.60; H4 0.96 -2.59 3.20; H5 2.29 -1.40 3.28; O6 2.27 -2.60 1.58; Cu(s) 1.47 0.75 0.07; Cu(s) 0.08 -1.54 -0.04; Cu(s) -1.16 0.79 0.10; Cu(s) 2.83 -1.48 0.01; Cu(s) 1.43 -3.71 0.11"}, "run_times": ["a search for a fragment's poses with the learned potential PET-MAD (70 atoms): 466 s on 16 vCPUs (Intel Xeon).", "relaxations with a learned potential, and not DFT (70 atoms): 25 s on one shared H100.", "rev-vdW-DF2 relaxation of a slab, 5 runs (64 to 70 atoms): 33 to 233 s each on 16 vCPUs (AMD EPYC, Intel Xeon).", "rev-vdW-DF2 single point on a slab, with a search for lower electronic states, 3 runs (64 to 70 atoms): 61 to 802 s each on 16 vCPUs (AMD EPYC, Intel Xeon).", "r²SCAN+rVV10 single point on a slab, with a search for lower electronic states, 2 runs (64 to 70 atoms): 156 to 608 s each on 16 vCPUs (AMD EPYC, Intel Xeon).", "optB88-vdW single point on a slab, with a search for lower electronic states, 2 runs (64 to 70 atoms): 51 to 70 s each on 16 vCPUs (AMD EPYC).", "RPBE single point on a slab, with a search for lower electronic states, 2 runs (64 to 70 atoms): 42 to 73 s each on 16 vCPUs (AMD EPYC).", "rev-vdW-DF2 force constants of an adsorbate by finite differences in the DFT code (70 atoms): 431 s on 16 vCPUs (AMD EPYC)."]}